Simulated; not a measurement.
{"formula": "GdCu2InO4", "space_group": "P-3m1", "property": "relaxed structure and formation energy", "method": {"name": "r²SCAN", "program": "dft", "known_error": "On oxides and halides in our tests, it missed measured formation enthalpies by 0.07 eV per atom and volumes by 1% on average. Its competing phases and elements may have used any of our builds. Put on one zero, their energies agreed within 0.13 meV per atom in nine of ten, but about one magnetic run in fifty ended in another state."}, "notes": ["A learned potential took the relaxation's first steps, and DFT finished it. No distortion of lower symmetry was looked for, except any that an order of spins or orbitals brings, so the crystal may be unstable against one.", "The hull is built from a list of measured and predicted phases of these elements, in the same method. Most of those were relaxed by a learned potential and then loosely by DFT, which in a few left the potential's cell as it was.", "In our tests the cohesive energies of 22 transition metals missed by 0.4 eV per atom on average, and a compound carries its elements' errors in proportion.", "A label such as O1 counts that element's sites, in the structure's order.", "Our list of phases has no other structure of this formula, so none was compared.", "r²SCAN binds monovalent Cu in oxides too weakly against divalent Cu and the metal, by about 0.1 eV for each Cu atom in our test against measurement. So it makes Cu₂O unstable against CuO and Cu, though the real one is stable.", "Its gap is called direct or indirect in the zone of the magnetic cell, which is twice as large as the crystal's primitive cell and folds its bands.", "The gap of an oxide of Zn, Cd, In or tetravalent Sn in r²SCAN is often half the real one.", "r²SCAN can choose the wrong magnetic order, or give one to a crystal that really has none."], "structure": {"cell": {"a": 3.47, "c": 11.423}, "sites": [["Gd", "1a", 0, 0, 0], ["Cu", "2d", "1/3", "2/3", 0.2548], ["In", "1b", 0, 0, 0.5], ["O", "2d", "1/3", "2/3", 0.0966], ["O", "2d", "1/3", "2/3", 0.4142]], "relaxed_in": "r²SCAN", "before_relaxation": {"source": "a calculated one from the Open Quantum Materials Database", "space_group": "P-3m1", "cell": {"a": 3.442, "c": 11.512}, "sites": [["Gd", "1a", 0, 0, 0], ["Cu", "2d", "1/3", "2/3", 0.2534], ["In", "1b", 0, 0, 0.5], ["O", "2d", "1/3", "2/3", 0.0962], ["O", "2d", "1/3", "2/3", 0.4121]]}}, "values": {"formation_energy_eV_per_atom": -1.879, "energy_above_hull_meV_per_atom": 58, "cohesive_energy_eV_per_atom": 5.08, "band_gap_eV": 0.86, "gap_is_direct": false, "least_direct_gap_eV": 0.92, "density_g_per_cm3": 6.46, "volume_Å3_per_atom": 14.89, "magnetic_order": "antiferromagnetic", "kind_of_order_is_decided_in_this_method": true, "net_moment_μB_per_formula_unit": 0.0, "dimensions_of_bonding": 3, "is_polar": false, "nearest_neighbours_Å": {"Cu–O": 1.81, "In–O": 2.23, "Gd–O": 2.29}, "neighbours": {"Gd": "6 O at 2.29 Å [GdO₆ octahedron, angles 81 to 99°]", "Cu": "2 O at 1.81 and 1.82 Å (180° apart)", "In": "6 O at 2.23 Å [InO₆ octahedron, angles 78 to 102°]", "O1": "1 Cu at 1.81 Å and 3 Gd at 2.29 Å", "O2": "1 Cu at 1.82 Å and 3 In at 2.23 Å"}, "shortest_distances_of_other_pairs_Å": {"Cu–In": 3.44, "Gd–Gd": 3.47, "Cu–Cu": 3.47, "In–In": 3.47, "Gd–Cu": 3.53}, "lowest_mixture_of_other_formulas": [{"formula": "GdInO3", "space_group": "P6_3cm", "share_of_atoms": 0.625, "formation_energy_eV_per_atom": -2.791, "structure_is_from": "the Materials Project"}, {"formula": "CuO", "space_group": "C2/c", "share_of_atoms": 0.25, "formation_energy_eV_per_atom": -0.771, "structure_is_from": "the Materials Project"}, {"formula": "Cu", "share_of_atoms": 0.125}], "energy_above_that_mixture_meV_per_atom": 58}, "notes_on_the_results": {"notes": ["Through its 6 O, Gd shares edges with 6 Gd. Through its 6 O, In shares edges with 6 In. That count leaves out Cu.", "The formation energy is relative to ferromagnetic hcp Gd, fcc Cu, tetragonal In and O₂ molecules."]}, "run_times": {"relaxation_and_ground_state": ["The learned potential PET-OMat, first guess at the structure, which DFT may not use (8 atoms): 9 s on 4 vCPUs (AMD EPYC).", "r²SCAN single point, 7 runs (spin-polarised): from 10 s (8 atoms, 225 k-points, light settings) to 33 s (16 atoms, 144 k-points, light settings) on 4 vCPUs (Intel Xeon), summing to 2.5 min.", "r²SCAN single point, 5 runs (spin-polarised): from 7 s (16 atoms, 144 k-points, light settings) to 64 s (32 atoms, 72 k-points, light settings) on 16 vCPUs, summing to 2.7 min.", "r²SCAN relaxation (8 atoms, 225 k-points, spin-polarised, 5 steps): 6 s on 16 vCPUs (AMD EPYC).", "r²SCAN single point with band energies, 3 runs (16 atoms, 288 k-points, spin-polarised): from 34 s (bands at 26 k-points) to 46 s (bands at 147 k-points) on 16 vCPUs (Intel Xeon), summing to 2.0 min.", "Together these used 86 vCPU-minutes."]}}